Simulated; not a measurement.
{"formula": "LaPuO2Te", "space_group": "I4mm", "property": "relaxed structure and formation energy", "method": {"name": "r²SCAN", "program": "dft", "known_error": "On compounds of Pa to Cm in our tests, with or without rVV10, it missed over 50 measured formation enthalpies by 0.07 to 0.08 eV per atom and 147 volumes by 2.2% on average."}, "notes": ["A learned potential took the relaxation's first steps, and DFT finished it. No distortion of lower symmetry was looked for, except any that an order of spins or orbitals brings, so the crystal may be unstable against one.", "The values with spin–orbit coupling rest on a further run, with no atom moved and the spins started along c. All the others leave it out. With Pa to Cm we haven't tested the coupling's effect on the formation energy against measurement, and it can differ much between functionals and between programs.", "The hull is built from a list of measured and predicted phases of these elements, in the same method. Most of those were relaxed by a learned potential and then loosely by DFT, which in a few left the potential's cell as it was.", "In our tests the cohesive energies of Th to Cm missed by up to 1 eV per atom.", "The density takes Pu's mass number as 244.", "Our list of phases has no other structure of this formula, so none was compared.", "A partly filled 5f shell has several states in r²SCAN, and a calculation can end in one that is up to 0.1 eV per atom above the lowest, with another gap and another ranking of the magnetic orders.", "The moments on plutonium are the spins alone, without the orbital moment, which opposes the spin and is usually as large or larger. The real moments on plutonium, and their order, may be quite different, or they may vanish. With five 5f electrons plutonium's real moment is about 1 μB at most, and with six it is zero, so a larger spin here doesn't mean a larger real moment.", "Plutonium has no stable isotope, so this crystal is radioactive.", "r²SCAN can choose the wrong magnetic order, or give one to a crystal that really has none."], "caution": "Some of these results are doubtful; see the notes after them.", "structure": {"cell": {"a": 4.069, "c": 12.991}, "sites": [["La", "2a", 0, 0, 0], ["Pu", "2a", 0, 0, 0.3154], ["O", "4b", 0, 0.5, 0.4043], ["Te", "2a", 0, 0, 0.6599]], "relaxed_in": "r²SCAN", "before_relaxation": {"source": "a calculated one from the Alexandria database", "space_group": "I4mm", "cell": {"a": 4.045, "c": 13.009}, "sites": [["La", "2a", 0, 0, 0], ["Pu", "2a", 0, 0, 0.3145], ["O", "4b", 0, 0.5, 0.4043], ["Te", "2a", 0, 0, 0.6629]]}}, "values": {"formation_energy_eV_per_atom": -3.104, "energy_above_hull_meV_per_atom": 3, "cohesive_energy_eV_per_atom": 6.13, "band_gap_eV": 0.45, "gap_is_direct": false, "least_direct_gap_eV": 0.49, "density_g_per_cm3": 8.38, "volume_Å3_per_atom": 21.51, "magnetic_order": "ferromagnetic", "kind_of_order_is_decided_in_this_method": false, "net_moment_μB_per_formula_unit": 5.0, "formation_energy_with_spin_orbit_eV_per_atom": -3.094, "band_gap_with_spin_orbit_eV": 0.42, "dimensions_of_bonding": 3, "is_polar": true, "nearest_neighbours_Å": {"Pu–O": 2.34, "La–O": 2.38, "Pu–Te": 3.52}, "neighbours": {"La": "4 O at 2.38 Å and 4 Te at 3.55 Å [LaO₄Te₄ square antiprism]", "Pu": "4 O at 2.34 Å and 4 Te at 3.52 Å [PuO₄Te₄ square antiprism]", "O": "2 Pu at 2.34 Å and 2 La at 2.38 Å", "Te": "4 Pu at 3.52 Å and 4 La at 3.55 Å"}, "shortest_distances_of_other_pairs_Å": {"La–Pu": 3.75}, "lowest_mixture_of_other_formulas": [{"formula": "La2O2Te", "space_group": "I4/mmm", "share_of_atoms": 0.5, "formation_energy_eV_per_atom": -3.302, "structure_is_from": "the Materials Project"}, {"formula": "Pu2O2Te", "space_group": "I4/mmm", "share_of_atoms": 0.5, "formation_energy_eV_per_atom": -2.911, "structure_is_from": "the Materials Project"}], "energy_above_that_mixture_meV_per_atom": 3}, "notes_on_the_results": {"notes": ["Opposed spins lay about as low or lower in the rougher runs, and that order may not have been relaxed in the structure by which parallel spins then gained, so the kind of order isn't decided.", "Through its 4 O and 4 Te, La shares faces with 4 La and 1 Pu, edges with 8 Pu, and corners with 4 La and 4 Pu. Through its 4 O and 4 Te, Pu shares faces with 1 La and 4 Pu, edges with 8 La, and corners with 4 La and 4 Pu.", "The formation energy is relative to double hcp La, distorted δ-Pu (not its usual form, antiferromagnetic in r²SCAN, unlike the real metal), O₂ molecules and trigonal Te.", "A distortion to a lower symmetry strains the crystal by up to 0.7% and shifts atoms by up to 0.07 Å, which is averaged out in the structure that is given. Before that averaging, Pu has 4 O (1 at 2.28, 2 at 2.34 and 1 at 2.39 Å).", "The band gap is indirect, from a point near k = (0.22, 0.11, 1) to Γ. Both edges of the gap belong to the majority spin. The least direct gap within one spin lies at a point near k = (0.13, 0, 0.8). r²SCAN puts the filled 5f levels of plutonium too high and the empty ones too low, so the real gap may be much wider than r²SCAN's, as it was by 1.5 to 2 eV in our tests of three dioxides. Here k is in the reciprocal axes of the conventional cell.", "Spin–orbit coupling changes the gap by at most a third, and on average narrows the direct gaps by under a third of the least one, so the bands are taken not to be inverted by it."]}, "run_times": {"relaxation_and_ground_state": ["The learned potential PET-OMat, first guess at the structure, which DFT may not use (5 atoms): 13 s on 4 vCPUs (AMD EPYC).", "r²SCAN single point, 13 runs (spin-polarised): from 14 s (5 atoms, 100 k-points, light settings) to 1.9 min (5 atoms, 405 k-points) on 4 vCPUs (Intel Xeon), summing to 10 min.", "r²SCAN single point, 4 runs (10 atoms, spin-polarised): from 53 s to 78 s (both of those: 200 k-points) on 16 vCPUs (Intel Xeon), summing to 4.4 min.", "r²SCAN relaxation, 2 runs (5 atoms, spin-polarised): 3.6 min (400 k-points, 6 steps) and 4.0 min (189 k-points, 8 steps) on 4 vCPUs (Intel Xeon).", "r²SCAN relaxation (10 atoms, 108 k-points, spin-polarised, 10 steps): 2.6 min on 16 vCPUs (Intel Xeon).", "r²SCAN single point with band energies (5 atoms, 405 k-points, bands at 341 k-points, spin-polarised): 81 s on 16 vCPUs (Intel Xeon).", "r²SCAN single point with band energies, 2 runs (5 atoms, spin-polarised): 52 s (96 k-points, bands at 20 k-points) and 1.8 min (405 k-points, bands at 53 k-points) on 4 vCPUs (Intel Xeon).", "r²SCAN+SOC single point with band energies (5 atoms, 96 k-points, bands at 20 k-points): 3.1 min on 4 vCPUs (Intel Xeon).", "r²SCAN+SOC single point with band energies (5 atoms, 96 k-points, with a search for the band edges over many further k-points): 3.5 min on 16 vCPUs (Intel Xeon).", "Together these used 4.8 vCPU-hours."]}}